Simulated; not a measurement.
{"formula": "Na2NdPmTe4", "space_group": "P2/m", "property": "effective masses", "method": {"name": "r²SCAN+rVV10 without spin–orbit coupling or phonons, as the bare bands' conductivity masses, averaged over each edge's carriers at 300 K", "program": "Our DFT code and BoltzTraP2 26.3.1", "known_error": "We have no test with 4f electrons in the core, and in our tests against HSE06 with spin–orbit coupling, r²SCAN's mean masses were 8% off for the electrons of 12 semiconductors and 13% off for the holes of nine, which were mostly too light."}, "notes": ["A carrier's mass is the harmonic mean over directions.", "The distance to the next band is the least at one k-point, among the states within 0.1 eV of the edge.", "Spin–orbit coupling on its heavy atoms can change the masses markedly.", "Real 4f levels, which are left out, can lie within the gap, and then take the place of a band edge.", "Coordinates of k are in the reciprocal axes of the conventional cell.", "The remaining notes are on the crystal's structure and ground state.", "Nd and Pm are calculated as trivalent, with their 4f electrons held in the core, so those moments and levels are left out. Their PAW files are pslibrary's, regenerated with an added f projector that was set by agreement with VASP.", "The gap in r²SCAN+rVV10 is typically 20 to 30% too narrow, by our tests.", "With spin–orbit coupling a gap in r²SCAN+rVV10 is usually too narrow, so it needn't be nearer the real one than the gap without.", "The ground state's values with spin–orbit coupling are our DFT code's without it, plus the changes that VASP finds in r²SCAN, since our DFT code can't add it with our PAW files that hold 4f electrons in the core."], "caution": "The crystal's structure or ground state is in some doubt; see the notes after the results.", "values": {"electron_mass_mₑ": 0.45, "electron_masses_by_direction_mₑ": {"at 4° from the normal to the ab plane": 0.58, "across that direction": 0.4}, "electron_density_of_states_mass_mₑ": 1.1, "effective_density_of_conduction_states_at_300_K_per_cm3": 2.8e+19, "conduction_bottom_at": "zone-boundary point k = (0.5, 0.5, −0.5)", "distance_to_the_next_conduction_band_eV": 0.0, "hole_mass_mₑ": 0.65, "hole_masses_by_direction_mₑ": {"along b": 0.51, "along a": 0.51, "normal to the ab plane": 1.4}, "hole_density_of_states_mass_mₑ": 1.2, "effective_density_of_valence_states_at_300_K_per_cm3": 3.2e+19, "valence_top_at": "Γ", "distance_to_the_next_valence_band_eV": 0.0}, "structure": {"cell": {"a": 7.798, "b": 4.503, "c": 7.878, "beta": 109.26}, "sites": [["Na", "1a", 0, 0, 0], ["Na", "1e", 0.5, 0.5, 0], ["Nd", "1f", 0, 0.5, 0.5], ["Pm", "1g", 0.5, 0, 0.5], ["Te", "2m", 0.249, 0, 0.7428], ["Te", "2n", 0.2541, 0.5, 0.2581]], "relaxed_in": "r²SCAN+rVV10", "starting_structure": "a calculated one from the Alexandria database"}, "ground_state": {"method": "r²SCAN+rVV10", "program": "our DFT code", "energy_above_hull_meV_per_atom": 0, "magnetic_order_without_4f_moments": "none"}, "notes_on_the_results": {"notes": ["The conduction band comes within 0.02 eV of its bottom at Γ too.", "Two bands meet at the valence top, to within 5 meV.", "The remaining notes are on the crystal's structure and ground state.", "The ground state's band edges weren't searched for again with spin–orbit coupling, so its gap with that may be too wide."]}, "run_times": {"this_property": ["Our DFT code, r²SCAN+rVV10 single point with band energies, 5 runs (8 atoms, 32 k-points): from 11 s (bands at 283 k-points) to 33 s (bands at 320 k-points) on 16 vCPUs (Intel Xeon), summing to 92 s.", "Our DFT code, r²SCAN+rVV10 single point with band energies (8 atoms, 32 k-points, bands at 50 k-points): 17 s on 4 vCPUs (Intel Xeon).", "BoltzTraP2, band interpolation and Boltzmann transport (8 atoms, 5 bands, 631 irreducible k-points): 23 s on 4 vCPUs (AMD EPYC).", "Together these used 27 vCPU-minutes."]}}